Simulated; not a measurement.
{"material": "amorphous SiO₂/largely crystalline HfO₂ with an oxide layer of 50% Ga and 50% Sc, at 3.6×10¹⁴ cations/cm²", "family": "thinner and thicker dipole layers between amorphous silica and largely crystalline hafnia", "design": {"dopant": "Sc", "codopant": "Ga", "share": 50, "cations": 4}, "added_cations_1e14_per_cm2": {"Ga": 1.81, "Sc": 1.81}, "method": "Learned potentials made this structure. NEP89 quenched the two films, and PET-MAD relaxed them, and then, with every mass set to 25 u, melted the middle of the stack at 5000 K, held it at 3200 K for 4.5 ps, cooled it to 1400 K in 9 ps and then to 100 K, and relaxed it. r²SCAN at 500 eV (PAW, Γ point, dipole correction) then relaxed it for up to 12 steps, towards 0.12 eV/Å. Atoms tagged 0 stayed where the potentials put them, and those tagged 2 moved as one body. The undoped stacks' and crystalline oxides' values were calculated beforehand in the DFT code, with the same PAW files. A threshold shift is the vacuum step of a blank, which is the same stack with a layer of HfO₂, less this stack's. The blank's layer has as many cations as this one. What HSE06 adds to the blank is taken from a blank with eight. No cell was tested for whether bonds still join the silica to the hafnia.", "check_against_measurements": "At this dose the method failed its check. With La, Al and Y, mean shifts from the blank were 0.165 V off, where predicting no shift gives 0.166, though the three came out in the measured order. From the stack with no layer, which wasn't the check's zero, they were 0.05 V off. The measured values were interpolated or scaled from other doses, and the other elements and quantities are unchecked at this one. No measured shift was compared for Ga. Measured with Sc alone, in other stacks: −0.05 V for a whole film of its oxide, with fixed charge taken out (Adachi et al., ECS Transactions 11(4), 157, 2007).", "limits": "There is no silicon channel, gate metal or fixed charge, and the layer was put at the interface by hand. The potentials have no explicit long-range electrostatics. PET-MAD's energies favour large dipoles more than r²SCAN's do, so it probably exaggerates differences between layers. The slab's free faces can set its gap. The melt's height is fixed by an assumed volume for each oxide, which the added thickness mostly repeats.", "note": "This is one small glass. Its step scatters from glass to glass by 0.6 to 1.2 V, depending on the layer, so only the mean of many is a prediction. A state's shares are as the DFT code divides it among the atoms, and another division would give other shares.", "zero_of_the_shifts": "The blank only adds HfO₂ to HfO₂, which should shift nothing, yet its vacuum step lies 0.21 ± 0.05 V from that of the stack with no layer, for an unknown cause. So the zero of these shifts is unsure by about that much, and those from the blank were mostly more negative than the measured ones. This layer's mean shift is negative from the blank and positive from the stack with no layer, so the calculation doesn't show which way it moves a threshold.", "threshold_shift_of_all_cells_V": {"mean": -0.055, "standard_error": 0.077, "cells": 127, "mean_from_the_stack_with_no_layer": 0.153}, "r2SCAN": {"vacuum_step_hafnia_less_silica_eV": -1.658, "slab_gap_eV": 4.466, "highest_filled_state_shares": {"O": 0.95, "Si": 0.03, "Hf": 0.0, "Sc": 0.01, "Ga": 0.0}, "lowest_empty_state_shares": {"O": 0.4, "Si": 0.0, "Hf": 0.6, "Sc": 0.0, "Ga": 0.0}, "threshold_shift_V": 0.059, "largest_force_left_eV_per_angstrom": 0.053, "dopants": {"Ga": {"effective_coordination_number": 3.35, "oxygen_bond_angstrom": 1.816, "share_of_its_oxygens_on_Si": 0.29, "share_of_its_oxygens_on_Hf": 0.71}, "Sc": {"effective_coordination_number": 5.1, "oxygen_bond_angstrom": 2.05, "share_of_its_oxygens_on_Si": 0.36, "share_of_its_oxygens_on_Hf": 0.64}}, "Si_O_Si_bridges": 44, "oxygens_on_one_Si": 8, "O_O_bonds": 0}, "structure_from_the_learned_potentials": {"cell_angstrom": [10.5, 10.5, 28.0], "elements": "O O Si O O Si O Si Si O O O Si O O O O O O O O O O Si O O O O O Si Si O Si Si O O O O Si O O O O Si Si O Si Si Si O O Si Si O Si O O O Si O O O Si O Si O O Si O O O Si O O Hf O O O Hf O Hf O O O O O O Hf O O Hf O O O O O Hf O Hf O Hf O Hf O Hf Hf O Hf Hf Hf O Hf O O Hf O O Hf O Hf O Hf O O O O O O O O Hf Hf O Hf O O O O Hf O Hf O O O O O Sc O Sc Ga O Ga O O", "tags": "1011100100000111101111000110011001011110001000101000001011010010000110101212212112111221121111211222112222122221212121221122122111121112222112121111111111", "positions_angstrom": [[6.598, 7.303, 11.516], [4.267, 9.809, 8.967], [2.471, 1.333, 11.989], [1.567, 4.615, 16.678], [9.474, 0.761, 12.243], [1.011, 0.326, 6.92], [6.202, 9.382, 7.047], [7.936, 0.293, 12.1], [4.406, 6.244, 7.388], [1.91, 1.123, 5.818], [3.037, 5.492, 7.779], [6.726, 3.792, 5.359], [10.164, 8.204, 6.807], [1.172, 6.515, 10.054], [3.628, 2.135, 12.757], [1.072, 2.153, 12.021], [8.859, 3.221, 11.667], [7.624, 4.59, 7.777], [2.367, 9.014, 10.499], [6.165, 8.107, 14.118], [0.291, 4.881, 11.849], [2.826, 1.057, 10.409], [8.337, 10.475, 8.037], [10.288, 6.881, 9.348], [7.386, 8.302, 9.086], [1.801, 4.032, 9.538], [8.037, 9.39, 11.351], [5.408, 3.419, 7.641], [9.9, 5.67, 8.343], [2.867, 8.972, 12.042], [5.504, 7.67, 12.666], [10.489, 1.35, 7.625], [3.357, 1.663, 6.345], [1.467, 5.073, 10.778], [8.288, 2.269, 6.705], [2.35, 10.354, 12.712], [2.827, 5.243, 11.67], [1.101, 7.025, 16.498], [7.774, 7.993, 10.615], [9.252, 4.658, 5.855], [2.946, 2.609, 7.626], [0.332, 9.541, 6.194], [4.508, 8.856, 12.15], [2.288, 4.052, 7.954], [7.985, 3.82, 6.387], [8.599, 2.178, 9.341], [7.746, 2.689, 10.59], [4.647, 9.438, 7.426], [2.794, 10.214, 9.496], [0.233, 6.815, 6.172], [1.908, 10.267, 8.144], [6.268, 4.406, 8.63], [8.918, 1.454, 7.944], [4.84, 5.424, 6.023], [1.283, 5.724, 15.521], [10.433, 8.205, 8.421], [2.282, 7.655, 12.758], [6.642, 3.789, 10.091], [7.622, 9.087, 7.7], [9.117, 7.082, 10.496], [4.16, 0.255, 6.573], [5.475, 5.844, 8.597], [10.03, 2.251, 12.508], [4.175, 7.852, 7.179], [10.364, 5.351, 6.81], [8.543, 8.26, 6.648], [1.026, 4.237, 6.953], [3.0, 6.197, 12.947], [4.569, 3.783, 15.087], [4.233, 2.712, 5.429], [7.048, 1.392, 11.27], [5.255, 3.833, 6.044], [8.288, 8.129, 15.653], [6.744, 0.74, 22.581], [6.948, 2.386, 18.556], [6.747, 4.24, 22.591], [1.493, 0.738, 22.581], [8.829, 5.756, 17.497], [2.789, 9.481, 22.212], [3.133, 2.284, 16.85], [7.087, 6.18, 18.462], [9.514, 2.488, 20.822], [5.584, 0.65, 18.952], [0.421, 2.281, 16.976], [5.671, 9.366, 16.969], [9.186, 7.74, 22.633], [6.792, 5.987, 20.629], [4.317, 3.964, 17.033], [8.453, 2.883, 17.391], [6.789, 9.49, 20.624], [1.951, 5.874, 18.484], [9.842, 2.927, 13.939], [3.635, 5.952, 17.128], [2.916, 7.699, 18.849], [6.793, 2.497, 20.627], [10.256, 5.301, 15.141], [9.979, 4.086, 16.97], [1.541, 5.984, 20.629], [2.791, 2.484, 22.215], [6.745, 7.741, 22.582], [7.067, 9.662, 18.528], [5.603, 2.352, 17.148], [8.04, 9.487, 22.207], [4.261, 9.483, 20.822], [0.127, 0.738, 21.107], [8.041, 2.486, 22.211], [2.328, 5.681, 14.327], [8.041, 5.987, 22.214], [2.79, 5.982, 22.216], [0.126, 7.737, 21.108], [3.934, 7.734, 22.639], [4.301, 0.635, 17.249], [3.939, 4.233, 22.641], [7.72, 5.535, 13.947], [5.375, 7.735, 21.111], [0.386, 7.634, 18.93], [4.264, 5.985, 20.828], [6.764, 9.847, 15.203], [1.493, 7.734, 22.584], [0.13, 4.238, 21.112], [0.341, 4.29, 18.87], [1.662, 9.434, 18.489], [9.186, 0.735, 22.632], [9.512, 9.488, 20.816], [7.875, 0.044, 16.684], [3.934, 0.729, 22.634], [1.544, 2.494, 20.628], [3.136, 9.38, 16.96], [6.038, 4.361, 18.735], [0.429, 0.742, 19.041], [4.352, 7.775, 17.433], [5.38, 4.237, 21.115], [3.019, 4.091, 18.784], [1.799, 2.397, 18.478], [8.181, 0.767, 19.027], [4.266, 2.487, 20.828], [1.539, 9.485, 20.625], [9.189, 4.235, 22.635], [5.375, 0.735, 21.109], [5.672, 7.717, 18.99], [9.707, 7.774, 17.112], [1.496, 4.237, 22.59], [6.156, 6.504, 16.685], [9.514, 5.987, 20.825], [4.6, 6.396, 13.086], [5.017, 0.637, 15.168], [9.579, 0.89, 17.504], [8.201, 8.009, 18.503], [9.382, 4.783, 13.285], [7.168, 6.726, 15.108], [7.321, 0.198, 13.566], [4.443, 2.179, 14.334], [2.883, 0.654, 18.742], [0.083, 9.578, 17.125]]}, "structure_after_r2SCAN": {"cell_angstrom": [10.5, 10.5, 28.0], "elements": "O O Si O O Si O Si Si O O O Si O O O O O O O O O O Si O O O O O Si Si O Si Si O O O O Si O O O O Si Si O Si Si Si O O Si Si O Si O O O Si O O O Si O Si O O Si O O O Si O O Hf O O O Hf O Hf O O O O O O Hf O O Hf O O O O O Hf O Hf O Hf O Hf O Hf Hf O Hf Hf Hf O Hf O O Hf O O Hf O Hf O Hf O O O O O O O O Hf Hf O Hf O O O O Hf O Hf O O O O O Sc O Sc Ga O Ga O O", "tags": "1011100100000111101111000110011001011110001000101000001011010010000110101212212112111221121111211222112222122221212121221122122111121112222112121111111111", "positions_angstrom": [[6.619, 7.261, 11.441], [4.267, 9.809, 8.967], [2.529, 1.295, 11.982], [1.68, 4.429, 16.504], [9.554, 0.758, 12.14], [1.011, 0.326, 6.92], [6.202, 9.382, 7.047], [8.007, 0.3, 12.065], [4.406, 6.244, 7.388], [1.91, 1.123, 5.818], [3.037, 5.492, 7.779], [6.726, 3.792, 5.359], [10.164, 8.204, 6.807], [1.189, 6.515, 10.02], [3.737, 2.057, 12.705], [1.158, 2.151, 12.063], [8.927, 3.217, 11.645], [7.624, 4.59, 7.777], [2.378, 8.984, 10.487], [6.258, 8.035, 14.018], [0.381, 4.863, 11.826], [2.82, 1.034, 10.394], [8.337, 10.475, 8.037], [10.288, 6.881, 9.348], [7.386, 8.302, 9.086], [1.791, 4.002, 9.518], [8.046, 9.381, 11.346], [5.408, 3.419, 7.641], [9.9, 5.67, 8.343], [2.9, 8.934, 12.022], [5.543, 7.627, 12.591], [10.489, 1.35, 7.625], [3.357, 1.663, 6.345], [1.515, 5.075, 10.722], [8.288, 2.269, 6.705], [2.39, 10.314, 12.701], [2.918, 5.247, 11.534], [1.307, 6.866, 16.402], [7.797, 7.99, 10.597], [9.252, 4.658, 5.855], [2.946, 2.609, 7.626], [0.332, 9.541, 6.194], [4.543, 8.82, 12.109], [2.288, 4.052, 7.954], [7.985, 3.82, 6.387], [8.599, 2.178, 9.341], [7.771, 2.706, 10.593], [4.647, 9.438, 7.426], [2.792, 10.193, 9.49], [0.233, 6.815, 6.172], [1.908, 10.267, 8.144], [6.268, 4.406, 8.63], [8.918, 1.454, 7.944], [4.84, 5.424, 6.023], [1.415, 5.585, 15.395], [10.433, 8.205, 8.421], [2.34, 7.601, 12.736], [6.662, 3.801, 10.094], [7.622, 9.087, 7.7], [9.141, 7.083, 10.505], [4.16, 0.255, 6.573], [5.475, 5.844, 8.597], [10.1, 2.234, 12.483], [4.175, 7.852, 7.179], [10.364, 5.351, 6.81], [8.543, 8.26, 6.648], [1.026, 4.237, 6.953], [3.076, 6.141, 12.852], [4.775, 3.655, 14.989], [4.233, 2.712, 5.429], [7.089, 1.408, 11.285], [5.255, 3.833, 6.044], [8.412, 7.981, 15.532], [6.915, 0.529, 22.422], [7.118, 2.16, 18.398], [6.918, 4.028, 22.432], [1.664, 0.527, 22.422], [8.98, 5.534, 17.373], [2.96, 9.269, 22.053], [3.301, 2.116, 16.71], [7.245, 5.982, 18.315], [9.686, 2.277, 20.663], [5.748, 0.442, 18.804], [0.58, 2.076, 16.813], [5.805, 9.18, 16.835], [9.357, 7.529, 22.474], [6.964, 5.775, 20.47], [4.517, 3.791, 16.931], [8.618, 2.676, 17.251], [6.96, 9.279, 20.465], [2.102, 5.685, 18.334], [9.886, 2.895, 13.922], [3.782, 5.758, 16.979], [3.076, 7.508, 18.714], [6.964, 2.285, 20.468], [10.353, 5.282, 15.034], [10.123, 3.877, 16.786], [1.712, 5.773, 20.47], [2.962, 2.273, 22.056], [6.916, 7.53, 22.423], [7.227, 9.456, 18.383], [5.767, 2.132, 17.001], [8.212, 9.275, 22.048], [4.432, 9.271, 20.663], [0.298, 0.527, 20.948], [8.213, 2.275, 22.052], [2.443, 5.52, 14.194], [8.212, 5.776, 22.055], [2.961, 5.771, 22.058], [0.297, 7.526, 20.949], [4.106, 7.523, 22.48], [4.439, 0.446, 17.119], [4.11, 4.021, 22.482], [7.755, 5.46, 13.781], [5.546, 7.523, 20.952], [0.538, 7.421, 18.775], [4.435, 5.773, 20.669], [6.873, 9.732, 15.096], [1.664, 7.523, 22.425], [0.301, 4.026, 20.953], [0.496, 4.066, 18.697], [1.808, 9.232, 18.326], [9.357, 0.523, 22.474], [9.684, 9.277, 20.657], [7.996, -0.112, 16.573], [4.105, 0.518, 22.476], [1.715, 2.283, 20.469], [3.268, 9.187, 16.812], [6.187, 4.151, 18.573], [0.593, 0.538, 18.88], [4.489, 7.58, 17.29], [5.551, 4.025, 20.956], [3.172, 3.905, 18.627], [1.95, 2.214, 18.314], [8.355, 0.549, 18.902], [4.437, 2.276, 20.669], [1.71, 9.274, 20.466], [9.36, 4.024, 22.476], [5.546, 0.523, 20.95], [5.829, 7.514, 18.837], [9.852, 7.548, 16.955], [1.668, 4.026, 22.431], [6.29, 6.313, 16.553], [9.685, 5.776, 20.666], [4.665, 6.348, 13.024], [5.11, 0.469, 15.038], [9.736, 0.682, 17.354], [8.358, 7.798, 18.345], [9.446, 4.76, 13.21], [7.259, 6.627, 14.98], [7.47, 0.214, 13.557], [4.579, 2.05, 14.266], [3.034, 0.461, 18.594], [0.207, 9.358, 16.988]]}, "run_times": ["melt and quench of 2 cells with the learned potential PET-MAD, 64 runs (154 atoms): 1,962 to 5,348 s each on 4 vCPUs (AMD EPYC, Intel Xeon).", "r²SCAN relaxation, 128 runs (154 atoms): 89 to 797 s each on 16 vCPUs (AMD EPYC, Intel Xeon).", "HSE06 single point, 4 runs (154 atoms): 390 to 873 s each on 16 vCPUs (AMD EPYC, Intel Xeon)."]}